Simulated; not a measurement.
{"formula": "Y8Ge3Te4S", "space_group": "R-3m", "property": "plasma frequency and Fermi velocity", "method": {"name": "r²SCAN+rVV10", "program": "The DFT code and BoltzTraP2 26.3.1", "known_error": "In our tests on 28 metals, its plasma frequencies missed the measured ones by 13% in the median and were mostly too high, most of all in the magnets Fe and FeSn, at 1.7 and 2.6 times the measured."}, "notes": ["BoltzTraP2 interpolated the bands from 417 irreducible k-points. The sums over the Fermi surface are at 300 K, without spin–orbit coupling. The plasma frequency is Drude's, unscreened. All electrons are taken to have one mean free path λ, which isn't calculated. Correlations that make electrons heavier are left out."], "structure": {"cell": {"a": 8.377, "c": 21.11}, "sites": [["Y", "6c", 0, 0, 0.2402], ["Y", "18h", 0.165, 0.835, 0.0941], ["Ge", "9d", 0.5, 0, 0.5], ["Te", "3a", 0, 0, 0], ["Te", "9e", 0.5, 0, 0], ["S", "3b", 0, 0, 0.5]], "relaxed_in": "r²SCAN+rVV10", "starting_structure": "a calculated one from the Alexandria database"}, "values": {"plasma_frequency_eV": 3.27, "rms_fermi_velocity_1e5_m_per_s": 6.39, "resistivity_times_mean_free_path_1e-16_ohm_m2": 29.9, "lowest_plasma_frequency_eV": 2.94, "highest_plasma_frequency_eV": 3.42, "resistivity_times_mean_free_path_along_best_axis_1e-16_ohm_m2": 27.9, "resistivity_times_mean_free_path_along_worst_axis_1e-16_ohm_m2": 34.8}, "ground_state": {"method": "r²SCAN+rVV10", "program": "dft", "energy_above_hull_meV_per_atom": 0, "magnetic_order": "none"}, "notes_on_the_results": {"notes": ["The plasma frequency is 3.42 eV in the ab plane and 2.94 along c, with a root mean square of 3.27. On their own k-mesh, these sums have 0.27 states per eV and atom at the Fermi level.", "The resistivity times λ is 27.9 × 10⁻¹⁶ Ω m² in the ab plane and 34.8 along c, with a harmonic mean of 29.9."]}, "run_times": {"this_property": ["r²SCAN+rVV10 single point with band energies, 7 runs (16 atoms, 5×5×5 k-mesh): from 12 s (bands at 32 k-points) to 41 s (bands at 320 k-points) on 16 vCPUs (AMD EPYC), summing to 3.5 min.", "BoltzTraP2, band interpolation and Boltzmann transport, 4 runs (16 atoms, 4 bands): from 3 s (32 irreducible k-points) to 4 s (417 irreducible k-points) on 4 vCPUs (AMD EPYC), summing to 13 s.", "Together these used 56 vCPU-minutes."]}}